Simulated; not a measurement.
{"formula": "CdS", "space_group": "F-43m", "property": "point defect", "of": {"defect": "Cl on S's site"}, "method": {"name": "HSE06 supercell at one k-point, with the atoms relaxed from where r²SCAN left them after a search in PBEsol, and corrected for its size, with r²SCAN's changes of energy in a larger supercell of 128 atoms", "program": "VASP 6.6.1, with our DFT code for the band gap and the permittivities, and pydefect 0.10.1 for the correction", "known_error": "Twenty donors' levels were 0.13 eV from measured ones on average, but the eight deeper than 0.1 eV were 0.3 off and the worst 1.2; those tests had no larger supercell and no relaxation in the hybrid."}, "notes": ["Charges from +1 to −1 were calculated, in a supercell of 54 atoms whose images lie 12.5 Å apart. There, at one mean-value k-point, away from Γ, VASP relaxed eight defect structures with PBEsol, and then, with r²SCAN, the best at each charge that the defect held. A relaxation stops, often at its first step in the second functional, once it is predicted to gain under 4 meV more in the first or 8 meV in the second, and that gain is counted. One that runs out of steps may have up to 50 meV left. The size correction (after Kumagai and Oba) uses a static permittivity of 9.1.", "A DX centre isn't ruled out, since the search has missed that deep state of charge −1 in other such donors. Only the nearest neighbours are listed, so longer bonds may be left out.", "A shallow level's depth isn't the hybrid's own, since the model takes its mass and permittivity from the study in r²SCAN.", "The remaining notes are on the crystal's structure and ground state.", "The gap in r²SCAN is typically 20 to 30% too narrow, by our tests."], "caution": "Some of these results are doubtful; see the notes after them.", "values": {"host_band_gap_eV": 2.11, "stable_charges": [1, 0], "further_charges_may_be_stable": true, "transition_levels": [{"charges": "+1/0", "above_valence_band_eV": 2.08, "below_conduction_band_eV": 0.03, "kind": "shallow donor"}]}, "measured": ["Measured on CdS (P63mc): defect level below the conduction band 32.7 meV (for Cl, donor).", "Measured on CdS (P63mc): defect level below the conduction band 0.03 eV (single crystal, for Cl, donor).", "Measured on CdS (P63mc): defect level below the conduction band 0.03 eV (for Cl, donor, on S site).", "Measured on CdS (P63mc): defect level below the conduction band 32.7 meV (for Cl, donor, S site)."], "structure": {"cell": {"a": 5.878}, "sites": [["Cd", "4a", 0, 0, 0], ["S", "4c", 0.25, 0.25, 0.25]], "relaxed_in": "r²SCAN", "starting_structure": "a measured one from the Crystallography Open Database"}, "ground_state": {"method": "r²SCAN", "program": "our DFT code", "energy_above_hull_meV_per_atom": 0, "magnetic_order": "none"}, "notes_on_the_results": {"notes": ["VASP then relaxed the perfect cell and two of the defect's structures in HSE06, on the same lattice. The perfect cell's atoms hardly moved. The valence-band top is the perfect cell's highest level, moved by r²SCAN's step from its k-point to the true top, and the gap of 2.1 eV is HSE06's by our DFT code.", "With r²SCAN, VASP also relaxed the states that are stable or nearly so in a larger supercell, of 128 atoms whose images lie 16.6 Å apart, and corrected them likewise. That changed their energies by −0.01 eV at +1. HSE06 wasn't run in that cell, and its energies at those charges are given the same changes.", "As the Fermi level rises through the gap, the defect's charge goes from +1 to 0. (+1/0) is shallow: no deeper state of its electron was found, and a hydrogen-like model with a calculated band mass of 0.17 free-electron masses binds it by roughly 0.027 eV. No negative state was found to be stable in the gap.", "Counting from the valence-band top, the study from r²SCAN's energies, in the same gap, has (+1/0) shallow, about 0.027 eV from the conduction-band bottom by a hydrogen-like model.", "At a charge of +1, it has 4 Cd at 2.75 to 2.82 Å, where S had 4 Cd at 2.55 Å.", "In HSE06 some of the charge is in a band at a charge of 0, so that state is left out.", "The defect's own relaxation in HSE06 gained 0.00 eV at +1.", "These further numbers aren't settled. A state at a charge of 0 isn't counted, since some of the charge is in a band. If it is counted, then by HSE06's own states, at +1 and 0, (+1/0) lies 0.62 eV inside the conduction band. The energy of so spread an electron depends on the cell. At its one k-point, the perfect crystal's lowest empty level lies 0.95 eV above the conduction-band bottom, and the electron gains up to 0.10 eV by exchange with itself.", "Another form of this crystal is 3 meV per atom lower, so this one may be unstable to a distortion that this supercell can't hold."]}, "run_times": {"this_property": ["Our DFT code, r²SCAN single point (2 atoms, 6×6×6 k-mesh): 3 s on 4 vCPUs (AMD EPYC).", "Our DFT code, HSE06 single point (2 atoms, 6×6×6 k-mesh): 4 s on 16 vCPUs (AMD EPYC).", "Our DFT code, r²SCAN single point with band energies (2 atoms, 7×7×7 k-mesh, bands at 4 k-points): 4 s on 4 vCPUs (AMD EPYC).", "Our DFT code, r²SCAN DFPT Γ-point phonons, permittivity and Born charges with their ground state (2 atoms, 7×7×7 k-mesh, 9×9×9 k-mesh for the density and further k-points of its own for the field's response): 11 s on 4 vCPUs (AMD EPYC).", "pydefect, finite-size charge corrections, 9 runs: 2 to 3 s each on 4 vCPUs (AMD EPYC), summing to 21 s.", "Its runs, timed or not, include those on the perfect crystal, and the semilocal search for the defect's structures."]}}